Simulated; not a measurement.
{"formula": "PbCdF6", "space_group": "R-3", "property": "spin–orbit splittings at the band edges", "method": {"name": "r²SCAN with spin–orbit coupling", "program": "dft", "known_error": "In our tests on 11 semiconductors with no atom heavier than tellurium, r²SCAN's split-off energies were typically 5% under the measured ones (in Carrier and Wei, arXiv:cond-mat/0403409), while its gaps are usually too narrow, and its spin splittings have had only one test against measurement (Sakano et al., arXiv:1205.3005)."}, "notes": ["The bands, and so the gap, were made self-consistent with spin–orbit coupling, with no atom moved.", "The crystal has an inversion, which with time reversal keeps every level twofold, so no band's spins are split.", "The remaining notes are on the crystal's structure and ground state.", "The gap of a halide in r²SCAN is typically 25 to 35% too narrow, by our tests."], "values": {"r²SCAN_gap_without_the_coupling_eV": 3.06, "r²SCAN_gap_with_the_coupling_eV": 3.06, "valence_top_at": "Γ", "conduction_bottom_at": "Γ", "valence_spin_splitting_meV": 0, "valence_spin_splitting_coefficient_α_eV_Å": 0, "conduction_spin_splitting_meV": 0, "conduction_spin_splitting_coefficient_α_eV_Å": 0}, "structure": {"cell": {"a": 5.315, "c": 15.34}, "sites": [["Pb", "3a", 0, 0, 0], ["Cd", "3b", 0, 0, 0.5], ["F", "18f", 0.0114, 0.3215, 0.0796]], "relaxed_in": "r²SCAN", "starting_structure": "a calculated one from the Materials Project"}, "ground_state": {"method": "r²SCAN", "program": "dft", "energy_above_hull_meV_per_atom": 0, "magnetic_order": "none"}, "notes_on_the_results": {"notes": ["Without the coupling, neither edge is a threefold level that lies clear of the other bands, so no split-off energy is given."]}, "run_times": {"this_property": ["r²SCAN+SOC single point with band energies (8 atoms, 81 k-points, with a search for the band edges over many further k-points): 9 s on 16 vCPUs (Intel Xeon)."]}}